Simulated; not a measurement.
{"material": "CuPd(110) on PtCoO₂(01−12) (delafossite structure)", "family": "metal films on metallic oxides", "design": {"metal": "CuPd(110)", "substrate": "PtCoO2(01-12)"}, "interface": "CuPd(110) on PtCoO₂(01−12) (delafossite structure)", "metal_structure": "caesium chloride", "model": "A clean film on a clean face, at 0 K. It is strained to a common cell with at least six of its atoms to a layer, and never to a smaller one or a multiple of that, even where the two lattices match, so it usually meets the face at many different sites. The work of adhesion is the work to part them, or twice the metal's surface energy if that is less. The contact angle follows from it by the Young–Dupré equation.", "method": "r²SCAN+rVV10 with PAW at 450 eV, in the DFT code. The learned potential PET-MAD searched for the face's reconstruction and the film's placing, and DFT relaxed the lowest that it found, with the ceramic's lower half held and the film's outer layers rigid. There is no dipole correction. Each material's crystal and surface energy, and an insulator's band edges, were calculated once beforehand, and aren't among this design's timed runs.", "check_against_measurements": {"summary": "No measurement of wetting was found for these crystals, so the values are unchecked. On insulating oxides and halides, the same method's changes were 0.73 J/m² off, against 0.84 for predicting none.", "properties": {}}, "known_limit": "There is no Hubbard U, and no spin unless the metal is a magnet, so the oxide's metal ions at the cut face may be poorly described.", "warnings": ["The film is perfectly ordered, and none of its elements is let gather at a face. Its contact angle is only formal."], "work_of_adhesion_J_per_m2": 2.32, "work_to_part_J_per_m2": 2.32, "work_to_part_before_sides_relax_J_per_m2": 2.51, "work_to_part_by_PET_MAD_J_per_m2": 1.85, "given_back_as_sides_relax_J_per_m2": {"film": 0.08, "ceramic": 0.11}, "contact_angle_degrees": 79, "metal_surface_energy_J_per_m2": 1.95, "ceramic_surface_energy_mean_of_both_faces_J_per_m2": 1.89, "first_layer_above_highest_ceramic_atom_angstrom": 1.83, "first_layer_to_nearest_ceramic_atom": {"Cu–O": {"least_angstrom": 1.95, "mean_angstrom": 2.42, "film_atoms": 4, "film_atoms_near_the_least": 2, "near_means_within_angstrom": 0.35}, "Cu–Co": {"least_angstrom": 2.8, "mean_angstrom": 2.87, "film_atoms": 4, "film_atoms_near_the_least": 4, "near_means_within_angstrom": 0.35}, "Cu–Pt": {"least_angstrom": 2.77, "mean_angstrom": 2.86, "film_atoms": 4, "film_atoms_near_the_least": 4, "near_means_within_angstrom": 0.35}, "Pd–O": {"least_angstrom": 2.23, "mean_angstrom": 2.7, "film_atoms": 4, "film_atoms_near_the_least": 1, "near_means_within_angstrom": 0.35}, "Pd–Co": {"least_angstrom": 2.45, "mean_angstrom": 3.27, "film_atoms": 4, "film_atoms_near_the_least": 2, "near_means_within_angstrom": 0.35}, "Pd–Pt": {"least_angstrom": 2.6, "mean_angstrom": 3.33, "film_atoms": 4, "film_atoms_near_the_least": 2, "near_means_within_angstrom": 0.35}}, "in_the_top_angstrom_of_a_cell_of_the_bare_face": "1 O, 1 Co and 1 Pt", "area_angstrom2": 51.8, "film_principal_strains": [0.035, 0.0054], "angle_as_laid_between_film_shortest_in_plane_bond_and_face_shortest_repeat_degrees": 36.1, "k_mesh": [4, 3, 1], "crystals": ["PtCoO₂ is indexed in R-3m, with a = 2.811 Å, c = 17.763 Å, as DFT relaxed it. It started from the Materials Project's entry mp-19210, which PET-MAD relaxed first.", "CuPd is indexed in Pm-3m, with a = 2.966 Å, as DFT relaxed it. It started from the Crystallography Open Database's entry 9008813, which PET-MAD relaxed first."], "structure_relaxed_by_PET_MAD": {"cell_angstrom": [[0.0, 6.14, 0.0], [-8.434, 0.0, 0.0], [0.0, 0.0, 27.165]], "elements": ["O", "O", "O", "Co", "Co", "Co", "Pt", "Pt", "Pt", "O", "O", "O", "O", "O", "O", "Co", "Co", "Co", "Pt", "Pt", "Pt", "O", "O", "O", "O", "O", "O", "Co", "Co", "Co", "Pt", "Pt", "Pt", "O", "O", "O", "O", "O", "O", "Co", "Co", "Co", "Pt", "Pt", "Pt", "O", "O", "O", "Pd", "Pd", "Pd", "Pd", "Cu", "Cu", "Cu", "Cu", "Pd", "Pd", "Pd", "Pd", "Cu", "Cu", "Cu", "Cu", "Pd", "Pd", "Pd", "Pd", "Cu", "Cu", "Cu", "Cu", "Pd", "Pd", "Pd", "Pd", "Cu", "Cu", "Cu", "Cu"], "positions_angstrom": [[-5.624, 3.188, 5.5], [-2.812, 3.188, 5.5], [-0.001, 3.188, 5.5], [-4.218, 4.258, 6.016], [-1.407, 4.258, 6.016], [-7.029, 4.258, 6.016], [-5.624, 1.312, 6.072], [-2.812, 1.312, 6.072], [-0.001, 1.312, 6.072], [-5.623, 5.479, 6.495], [-2.812, 5.479, 6.495], [-0.001, 5.479, 6.495], [-4.217, 3.852, 7.828], [-1.406, 3.852, 7.828], [-7.028, 3.852, 7.828], [-5.623, 5.004, 8.325], [-2.811, 5.004, 8.325], [0.0, 5.004, 8.325], [-4.217, 1.933, 8.358], [-1.405, 1.933, 8.358], [-7.028, 1.933, 8.358], [-4.217, 0.008, 8.867], [-1.406, 0.008, 8.867], [-7.028, 0.008, 8.867], [-5.618, 4.506, 10.16], [-2.813, 4.501, 10.156], [0.011, 4.502, 10.156], [-4.22, 5.641, 10.701], [-1.401, 5.637, 10.688], [-7.017, 5.641, 10.701], [-5.619, 2.572, 10.679], [-2.82, 2.566, 10.665], [-8.415, 2.566, 10.665], [-5.618, 0.649, 11.227], [-2.815, 0.637, 11.221], [0.015, 0.637, 11.218], [-4.224, 5.147, 12.545], [-1.394, 5.11, 12.505], [-7.002, 5.148, 12.548], [-5.611, 0.182, 13.096], [-2.787, 0.138, 13.06], [-0.001, 0.144, 13.058], [-4.189, 3.213, 13.034], [-1.399, 3.17, 12.94], [-7.04, 3.217, 13.046], [-4.164, 1.285, 13.584], [-1.397, 1.258, 13.491], [-7.058, 1.288, 13.582], [-5.513, 6.064, 15.557], [-9.789, 6.274, 15.404], [-5.579, 3.344, 15.401], [-9.722, 3.163, 15.543], [-7.739, 4.718, 15.291], [-3.353, 4.638, 15.291], [-7.517, 7.761, 15.462], [-3.583, 7.843, 15.436], [-7.587, 6.198, 17.486], [-3.413, 6.221, 17.464], [-7.633, 3.174, 17.481], [-3.36, 3.156, 17.49], [-5.485, 4.628, 17.587], [-9.724, 4.758, 17.481], [-5.507, 7.819, 17.452], [-9.701, 7.716, 17.531], [-5.49, 6.22, 19.568], [-9.707, 6.22, 19.568], [-5.49, 3.15, 19.568], [-9.707, 3.15, 19.568], [-7.598, 4.685, 19.568], [-3.381, 4.685, 19.568], [-7.598, 7.755, 19.568], [-3.381, 7.755, 19.568], [-7.598, 6.22, 21.665], [-3.381, 6.22, 21.665], [-7.598, 3.15, 21.665], [-3.381, 3.15, 21.665], [-5.49, 4.685, 21.665], [-9.707, 4.685, 21.665], [-5.49, 7.755, 21.665], [-9.707, 7.755, 21.665]]}, "structure_relaxed_by_DFT": {"cell_angstrom": [[0.0, 6.14, 0.0], [-8.434, 0.0, 0.0], [0.0, 0.0, 27.165]], "elements": ["O", "O", "O", "Co", "Co", "Co", "Pt", "Pt", "Pt", "O", "O", "O", "O", "O", "O", "Co", "Co", "Co", "Pt", "Pt", "Pt", "O", "O", "O", "O", "O", "O", "Co", "Co", "Co", "Pt", "Pt", "Pt", "O", "O", "O", "O", "O", "O", "Co", "Co", "Co", "Pt", "Pt", "Pt", "O", "O", "O", "Pd", "Pd", "Pd", "Pd", "Cu", "Cu", "Cu", "Cu", "Pd", "Pd", "Pd", "Pd", "Cu", "Cu", "Cu", "Cu", "Pd", "Pd", "Pd", "Pd", "Cu", "Cu", "Cu", "Cu", "Pd", "Pd", "Pd", "Pd", "Cu", "Cu", "Cu", "Cu"], "positions_angstrom": [[-5.624, 3.188, 5.5], [-2.812, 3.188, 5.5], [-0.001, 3.188, 5.5], [-4.218, 4.258, 6.016], [-1.407, 4.258, 6.016], [-7.029, 4.258, 6.016], [-5.624, 1.312, 6.072], [-2.812, 1.312, 6.072], [-0.001, 1.312, 6.072], [-5.623, 5.479, 6.495], [-2.812, 5.479, 6.495], [-0.001, 5.479, 6.495], [-4.217, 3.852, 7.828], [-1.406, 3.852, 7.828], [-7.028, 3.852, 7.828], [-5.623, 5.004, 8.325], [-2.811, 5.004, 8.325], [0.0, 5.004, 8.325], [-4.217, 1.933, 8.358], [-1.405, 1.933, 8.358], [-7.028, 1.933, 8.358], [-4.217, 0.008, 8.867], [-1.406, 0.008, 8.867], [-7.028, 0.008, 8.867], [-5.617, 4.507, 10.167], [-2.81, 4.501, 10.163], [0.011, 4.502, 10.163], [-4.215, 5.652, 10.703], [-1.399, 5.646, 10.693], [-7.016, 5.652, 10.703], [-5.616, 2.583, 10.695], [-2.815, 2.573, 10.679], [-8.415, 2.574, 10.681], [-5.615, 0.664, 11.214], [-2.809, 0.653, 11.215], [0.014, 0.653, 11.214], [-4.217, 5.169, 12.527], [-1.392, 5.136, 12.497], [-7.002, 5.171, 12.53], [-5.607, 0.198, 13.083], [-2.786, 0.155, 13.062], [0.002, 0.16, 13.06], [-4.182, 3.228, 13.007], [-1.396, 3.185, 12.936], [-7.03, 3.232, 13.014], [-4.161, 1.31, 13.572], [-1.392, 1.272, 13.516], [-7.05, 1.312, 13.564], [-5.53, 6.044, 15.513], [-9.773, 6.259, 15.42], [-5.563, 3.317, 15.394], [-9.739, 3.154, 15.537], [-7.728, 4.677, 15.271], [-3.356, 4.635, 15.242], [-7.514, 7.75, 15.435], [-3.586, 7.782, 15.429], [-7.639, 6.2, 17.441], [-3.418, 6.194, 17.43], [-7.638, 3.149, 17.444], [-3.416, 3.159, 17.44], [-5.532, 4.646, 17.555], [-9.742, 4.718, 17.473], [-5.525, 7.777, 17.423], [-9.749, 7.738, 17.51], [-5.498, 6.217, 19.509], [-9.716, 6.217, 19.509], [-5.498, 3.147, 19.509], [-9.716, 3.147, 19.509], [-7.607, 4.682, 19.509], [-3.39, 4.682, 19.509], [-7.607, 7.752, 19.509], [-3.39, 7.752, 19.509], [-7.607, 6.217, 21.606], [-3.39, 6.217, 21.606], [-7.607, 3.147, 21.606], [-3.39, 3.147, 21.606], [-5.498, 4.682, 21.606], [-9.716, 4.682, 21.606], [-5.498, 7.752, 21.606], [-9.716, 7.752, 21.606]]}, "run_times": ["search of a film's placings with PET-MAD (80 atoms): 57 s on 16 vCPUs (AMD EPYC).", "r²SCAN+rVV10 relaxation of a slab, 5 runs (32 to 80 atoms): 38 to 222 s each on 16 vCPUs (AMD EPYC, Intel Xeon)."]}